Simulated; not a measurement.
{"formula": "Mg6SnO8", "space_group": "Fm-3m", "property": "point defect", "of": {"defect": "Cl on O's site", "site": ["O", "24e", 0.2391, 0, 0]}, "method": {"name": "r²SCAN supercell at one k-point, searched from several starting structures in PBEsol, corrected for its size, and set against HSE06's band edges", "program": "VASP 6.6.1, with our DFT code for the band edges and the permittivity, and pydefect 0.10.1 for the correction"}, "notes": ["The remaining notes are on the crystal's structure and ground state.", "The gap in r²SCAN is typically 20 to 30% too narrow, by our tests."], "caution": "Some of these results are doubtful; see the notes after them.", "structure": {"cell": {"a": 8.537}, "sites": [["Mg", "24d", 0, 0.25, 0.25], ["Sn", "4a", 0, 0, 0], ["O", "8c", 0.25, 0.25, 0.25], ["O", "24e", 0.2391, 0, 0]], "relaxed_in": "r²SCAN", "starting_structure": "a guess, made by putting other elements into a known structure and scaling its cell"}, "values": {"host_band_gap_eV": 5.57, "stable_charges": [1, 0], "further_charges_may_be_stable": true, "transition_levels": [{"charges": "+1/0", "above_valence_band_eV": null, "below_conduction_band_eV": null}], "formation_energy_with_fermi_level_at_valence_band_top_eV": {"+1": -1.22, "0": null, "-1": 8.91}, "formation_energy_with_fermi_level_in_mid_gap_eV": 1.56, "growth_for_these_energies": {"favours_the_defect": "most", "chemical_potentials_from_elements_at_0_K_eV": {"Cl": -1.71, "O": -2.84}, "in_equilibrium_with": ["the phases into which the crystal would decompose, in its place", "solid MgO from the Materials Project", "solid Mg₂SnO₄ from Alexandria", "solid SnCl₂ from the Materials Project"]}, "unpaired_electrons": {"+1": 0, "0": 1}}, "ground_state": {"method": "r²SCAN", "program": "our DFT code", "energy_above_hull_meV_per_atom": 64, "magnetic_order": "none"}, "notes_on_the_results": {"notes": ["The perfect crystal gains by a distortion that a defect or a carrier set off in another calculation, so it is probably unstable at 0 K, and these numbers are for the undistorted form.", "Charges from +1 to −1 were calculated, in a supercell of 90 atoms whose images lie 10.5 Å apart. There, at one mean-value k-point, away from Γ, VASP relaxed eleven defect structures with PBEsol, and then, with r²SCAN, the best at each charge that the defect held. A relaxation stops, often at its first step in the second functional, once it is predicted to gain under 4 meV more in the first or 8 meV in the second, and that gain is counted. One that runs out of steps may have up to 50 meV left. The size correction (after Kumagai and Oba) uses a static permittivity of 9.7. Of two sites it is on the one that is lowest at a charge of +1, by 0.90 eV in PBEsol. Its other charges were started only there, and on another site its levels may differ.", "Aligned by the mean electrostatic potential, HSE06's valence-band top lies 0.78 eV below r²SCAN's, and its conduction-band bottom 0.13 eV above r²SCAN's, whose gap is 4.66 eV with the supercell's settings. These values leave out spin–orbit coupling, which hardly changes the ground state's gap. Unless it is said below, a deep level stays put while those edges move, so its depth changes by that edge's shift.", "It isn't known whether the defect can turn negative.", "At a charge of +1, it has 4 Mg at 2.42 Å, 1 Sn at 2.58 Å and 4 O at 2.84 Å, where O had 1 Sn at 2.04 Å and 4 Mg at 2.14 Å, and lies 0.5 Å off the site. At a charge of 0 the defect has the localised electron. 38% of its orbital is on one Sn, with 13% on one Cl and 41% in all on four O nearby. The Sn's 5 bonds to O, of 2.02 Å, lengthen by between 0.04 and 0.11 Å, and its bond to Cl, of 2.58 Å, lengthens by 0.25 Å.", "At a charge of −1 it or the atoms near it can rearrange, but the best such structure that was found misses being stable by 0.32 eV where it comes nearest: it has 4 Mg at 2.52 Å, 4 O at 2.61 Å and 1 Sn at 2.99 Å, where O had 1 Sn at 2.04 Å and 4 Mg at 2.14 Å, and lies 1.1 Å off the site.", "These energies put the crystal 64 meV per atom above its competing phases of other formulas, so it is taken as level with them, which narrows the chemical potentials' range or fixes them.", "The following capture's numbers are only for information, and aren't settled, since the energy of one of its two charges isn't. At a charge of 0 the defect can capture a hole from the valence-band top, which frees 4.24 eV. The atoms then move, by 2.4 amu^½ Å in mass-weighted distance, and give 1.61 eV to phonons, so the emission peaks at 2.64 eV. Of that relaxation, 0.44 eV is the correction for the cell's size, mostly for the ions' polarisation beyond it. The motion and its forces are only those within the cell. By the forces that set off that motion, the phonons' mean energy is 57 meV, and so the Huang–Rhys factor is 28. That makes the band 0.71 eV wide at half its height in the cold, and 0.80 eV at 300 K. The two states' parabolas cross 1.1 eV up, which is the classical barrier to capture without light. Any error in HSE06's gap passes into these energies.", "At a charge of 0 the electron is loosely trapped. In our tests such ones came out up to 1.1 eV deeper than in HSE06, so that charge's energy and levels aren't settled.", "These numbers aren't settled, and are only for information. With the Fermi level at the valence-band top, the formation energy came out at 3.02 eV at a charge of 0. A localised carrier's energy is from an orbital of the distorted cell without it, and moves with its band edge from r²SCAN to HSE06. Counted from the valence-band top, the runs put the level (+1/0) at 4.24 eV.", "Cl₂ and O₂ are taken as no richer than at 1000 K and 1 bar, and all else is at 0 K. With the Fermi level less than 1.22 eV above the valence-band top its energy is below zero, so it would form until it had pushed the Fermi level back. No growth is in equilibrium with so unstable a crystal. Its own atoms' chemical potentials are on average 0.06 eV higher than those that are used, and one element's may be many times that, which would shift the formation energies, but not the levels.", "Only the nearest neighbours are listed, so longer bonds may be left out. HSE06 often makes so wide a gap too narrow, by a few tenths of an eV or, in the widest, by over 2 eV, so levels may lie further from one edge or both than is given, and one just inside the true gap may be missed. The edges' error also passes into the formation energies of charged states, and of those with a shallow or localised carrier."], "on_the_method": {"known_error": "Twenty donors' levels were 0.15 eV from measured ones on average, but the seven deeper than 0.1 eV were 0.4 off and the worst 1.4; formation energies were 0.5 eV off for Schottky and Frenkel pairs, nearly all in halides, and a like calculation of neutral oxygen vacancies was 0.8 eV off."}}, "run_times": {"this_property": ["Our DFT code, HSE06 single point with band energies (15 atoms, 3×3×3 k-mesh, bands at 1 k-point): 12 s on 16 vCPUs (AMD EPYC).", "Our DFT code, r²SCAN single point with band energies (15 atoms, 5×5×5 k-mesh, bands at 4 k-points): 4 s on 4 vCPUs (AMD EPYC).", "Our DFT code, r²SCAN DFPT Γ-point phonons, permittivity and Born charges with their ground state (15 atoms, 4×4×4 k-mesh, further k-points of its own for the field's response): 16 s on 16 vCPUs (AMD EPYC).", "pydefect, finite-size charge corrections, 14 runs: 2 to 3 s each on 4 vCPUs (AMD EPYC), summing to 35 s.", "Its runs, timed or not, include those on the perfect crystal, and any on an element, but not those behind its hull of competing phases."]}}